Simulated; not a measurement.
{"formula": "AgInTe2", "space_group": "I-42d", "property": "Seebeck coefficient against doping and temperature", "of": {"carriers": "holes"}, "method": {"name": "Boltzmann equation at a constant relaxation time, on r²SCAN's bands with spin–orbit coupling and without rVV10", "program": "The DFT code and BoltzTraP2 26.3.1", "known_error": "In our tests on 18 doped crystals with gaps under 1 eV in r²SCAN, it missed 76 measured coefficients by 24 μV/K in the median, and nine in ten by under 100."}, "notes": ["BoltzTraP2 interpolated the bands from 111 k-points that symmetry leaves distinct, and misses further points near the edges by about 2 meV.", "The undoped values hang on the gap, and the coefficient above all on the assumption that electrons and holes have the same relaxation time. At 300 K they hold only for a perfect crystal, since a real one's defects can outnumber so few carriers.", "Each mass is that of one parabolic band with as many holes and the same conductivity or Seebeck coefficient. Those are of the holes alone, and count the undoped crystal's own among them.", "The values without an axis are for grains of all orientations side by side.", "While one sign of carrier conducts, the coefficient depends on how the relaxation time changes with energy, and not on its length. The second set of values has scattering in proportion to the density of states, which in doped crystals missed measurements by more, nearly always falling short, and sometimes had the wrong sign.", "The highest power factor is sought among the dopings of 10¹⁷ to 10²¹ per cm³ that give the coefficient the carriers' own sign, and leave the Fermi level within 0.5 eV of the gap.", "Doping only moves the Fermi level in the static crystal's bands, which is crude at 10²¹ per cm³. Phonon drag and polarons are left out, and whether the crystal can be so doped or so heated isn't calculated.", "The remaining notes are on the crystal's structure and ground state.", "r²SCAN+rVV10 puts Cu's and Ag's filled d levels too high, so such a compound's gap is typically 0.6 to 1.1 eV too narrow, and can close.", "With spin–orbit coupling a gap in r²SCAN+rVV10 is usually too narrow, so it needn't be nearer the real one than the gap without."], "caution": "Some of these results are doubtful; see the notes after them.", "structure": {"cell": {"a": 6.481, "c": 12.74}, "sites": [["Ag", "4a", 0, 0, 0], ["In", "4b", 0, 0, 0.5], ["Te", "8d", 0.2459, 0.25, 0.125]], "relaxed_in": "r²SCAN+rVV10", "starting_structure": "a measured one from the Crystallography Open Database"}, "values": {"net_doping_per_cm3": [1e+18, 1e+19, 1e+20, 1e+21], "seebeck_coefficient_microvolt_per_K": {"300 K": [416, 237, 100, 30], "600 K": [438, 346, 172, 62], "900 K": [-62, 359, 226, 90]}, "seebeck_coefficient_with_scattering_by_density_of_states_microvolt_per_K": {"300 K": [290, 130, 54, -1], "600 K": [-251, 220, 102, 7], "900 K": [-250, -158, 129, 20]}, "seebeck_coefficient_by_axis_microvolt_per_K": {"a": {"300 K": [438, 252, 100, 29], "600 K": [443, 351, 173, 59], "900 K": [-63, 359, 225, 86]}, "c": {"300 K": [384, 213, 99, 33], "600 K": [431, 337, 172, 68], "900 K": [-59, 358, 229, 99]}}, "conductivity_over_relaxation_time_1e18_per_ohm_m_s": {"300 K": [0.062, 0.58, 5.1, 37], "600 K": [0.058, 0.51, 4.8, 36], "900 K": [0.25, 0.5, 4.4, 34]}, "conductivity_over_relaxation_time_by_axis_1e18_per_ohm_m_s": {"a": {"300 K": [0.054, 0.53, 5.1, 36], "600 K": [0.056, 0.5, 4.8, 35], "900 K": [0.24, 0.49, 4.4, 33]}, "c": {"300 K": [0.078, 0.67, 5.1, 38], "600 K": [0.062, 0.54, 4.9, 37], "900 K": [0.25, 0.51, 4.5, 36]}}, "undoped_seebeck_coefficient_microvolt_per_K": {"300 K": -518, "600 K": -258, "900 K": -169}, "undoped_seebeck_coefficient_with_scattering_by_density_of_states_microvolt_per_K": {"300 K": -679, "600 K": -334, "900 K": -220}, "undoped_seebeck_coefficient_by_axis_microvolt_per_K": {"a": {"300 K": -541, "600 K": -260, "900 K": -170}, "c": {"300 K": -478, "600 K": -254, "900 K": -166}}, "undoped_conductivity_over_relaxation_time_1e18_per_ohm_m_s": {"300 K": 0.00031, "600 K": 0.047, "900 K": 0.31}, "undoped_conductivity_over_relaxation_time_by_axis_1e18_per_ohm_m_s": {"a": {"300 K": 0.0003, "600 K": 0.046, "900 K": 0.31}, "c": {"300 K": 0.00033, "600 K": 0.049, "900 K": 0.32}}, "undoped_carriers_of_each_sign_per_cm3": {"300 K": 650000000000000.0, "600 K": 1.3e+17, "900 K": 1e+18}, "fermi_level_below_the_valence_band_top_eV": {"300 K": [-0.05, 0.02, 0.12, 0.4], "600 K": [-0.17, -0.05, 0.1, 0.38], "900 K": [-0.29, -0.15, 0.05, 0.36]}, "conductivity_mass_in_electron_masses": {"300 K": [0.46, 0.49, 0.55, 0.77], "600 K": [0.54, 0.55, 0.59, 0.79], "900 K": [0.61, 0.61, 0.64, 0.84]}, "seebeck_mass_in_electron_masses": {"300 K": [0.55, 0.61, 0.78, 1.0], "600 K": [0.73, 0.74, 0.81, 1.1], "900 K": [0.82, 0.83, 0.87, 1.1]}, "highest_power_factor_over_relaxation_time_1e10_W_per_m_K2_s": {"300 K": 5.1, "600 K": 15, "900 K": 29}, "doping_at_that_power_factor_per_cm3": {"300 K": 9e+19, "600 K": 2e+20, "900 K": 5e+20}, "seebeck_coefficient_at_that_power_factor_microvolt_per_K": {"300 K": 108, "600 K": 121, "900 K": 124}, "gap_of_these_bands_eV": 0.4}, "ground_state": {"method": "r²SCAN+rVV10", "program": "dft", "energy_above_hull_meV_per_atom": 0, "magnetic_order": "none"}, "notes_on_the_results": {"notes": ["The undoped crystal's own electrons and holes change the coefficient by 10 μV/K or more up to 10¹⁸ per cm³ at 600 K and up to 10¹⁹ at 900 K, and the second set's often at heavier doping and lower temperature too. Those values, of which some even have their sign reversed, hang on the gap, and on giving electrons and holes the same relaxation time. r²SCAN usually makes a gap too narrow. HSE06 gives these bands a gap of 0.79 eV.", "The bands have a gap of 0.40 eV, against a gap of 0.59 eV without spin–orbit coupling.", "Within 0.3 eV of their top, the valence bands have maxima at Γ (one valley) and at Γ (one valley, 0.06 eV lower)."]}, "run_times": {"this_property": ["r²SCAN single point, 2 runs (8 atoms): 4 s (32 k-points) and 7 s (147 k-points) on 4 vCPUs (AMD EPYC).", "r²SCAN single point with band energies, 2 runs (8 atoms, 5×5×5 k-mesh): 19 s (bands at 3 k-points) and 52 s (bands at 61 k-points) on 4 vCPUs (Intel Xeon).", "r²SCAN+SOC single point with band energies, 4 runs (8 atoms, 75 k-points): from 42 s (bands at 60 k-points) to 58 s (bands at 20 k-points) on 16 vCPUs, summing to 3.3 min.", "BoltzTraP2, band interpolation and Boltzmann transport (8 atoms, 10 bands, 111 irreducible k-points): 6 s on 4 vCPUs (Intel Xeon).", "BoltzTraP2, band interpolation and search for valleys (8 atoms, 10 bands, 111 irreducible k-points): 7 s on 4 vCPUs (Intel Xeon).", "Together these used 59 vCPU-minutes."]}}